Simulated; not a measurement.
{"formula": "CuGe2P3", "space_group": "Cc", "property": "Seebeck coefficient against doping and temperature", "of": {"carriers": "holes"}, "method": {"name": "Boltzmann equation at a constant relaxation time, on r²SCAN's bands with spin–orbit coupling", "program": "The DFT code and BoltzTraP2 26.3.1", "known_error": "In our tests on 18 doped crystals with gaps under 1 eV in r²SCAN, it missed 76 measured coefficients by 24 μV/K in the median, and nine in ten by under 100."}, "notes": ["BoltzTraP2 interpolated the bands from 657 k-points that symmetry leaves distinct, and misses further points near the edges by about 3 meV.", "The undoped values hang on the gap, and the coefficient above all on the assumption that electrons and holes have the same relaxation time.", "Each mass is that of one parabolic band with as many holes and the same conductivity or Seebeck coefficient. Those are of the holes alone, and count the undoped crystal's own among them.", "The values without an axis are for grains of all orientations side by side. In so low a symmetry the axes are the conductivity's principal ones, which are found anew at each doping and temperature.", "While one sign of carrier conducts, the coefficient depends on how the relaxation time changes with energy, and not on its length. The second set of values has scattering in proportion to the density of states, which in doped crystals missed measurements by more, nearly always falling short, and sometimes had the wrong sign.", "Doping only moves the Fermi level in the static crystal's bands, which is crude at 10²¹ per cm³. Phonon drag and polarons are left out, and whether the crystal can be so doped or so heated isn't calculated."], "caution": "Some of these results are doubtful; see the notes after them.", "values": {"net_doping_per_cm3": [1e+18, 1e+19, 1e+20, 1e+21], "seebeck_coefficient_microvolt_per_K": {"300 K": [371, 228, 98, 32], "600 K": [29, 234, 171, 62], "900 K": [-8, 66, 206, 89]}, "seebeck_coefficient_with_scattering_by_density_of_states_microvolt_per_K": {"300 K": [260, 148, 35, 9], "600 K": [-103, 74, 89, 16], "900 K": [-86, -55, 95, 28]}, "seebeck_coefficient_by_axis_microvolt_per_K": {"best conducting": {"300 K": [388, 223, 92, 22], "600 K": [121, 267, 160, 45], "900 K": [44, 122, 197, 68]}, "second": {"300 K": [299, 234, 142, 41], "600 K": [-101, 146, 216, 78], "900 K": [-60, -13, 230, 110]}, "third": {"300 K": [276, 272, 98, 57], "600 K": [-147, 119, 194, 101], "900 K": [-119, -53, 232, 134]}}, "conductivity_over_relaxation_time_1e18_per_ohm_m_s": {"300 K": [0.12, 1.1, 8.8, 56], "600 K": [0.77, 1.1, 8.0, 55], "900 K": [2.6, 2.7, 7.4, 52]}, "conductivity_over_relaxation_time_by_axis_1e18_per_ohm_m_s": {"best conducting": {"300 K": [0.31, 2.8, 21, 100], "600 K": [1.4, 2.6, 18, 100], "900 K": [4.7, 5.1, 16, 94]}, "second": {"300 K": [0.032, 0.26, 3.0, 38], "600 K": [0.49, 0.49, 3.3, 37], "900 K": [1.8, 1.7, 3.7, 36]}, "third": {"300 K": [0.029, 0.24, 2.2, 26], "600 K": [0.39, 0.37, 2.2, 27], "900 K": [1.4, 1.3, 2.5, 27]}}, "undoped_seebeck_coefficient_microvolt_per_K": {"300 K": -10, "600 K": -10, "900 K": -16}, "undoped_seebeck_coefficient_with_scattering_by_density_of_states_microvolt_per_K": {"300 K": -160, "600 K": -121, "900 K": -89}, "undoped_seebeck_coefficient_by_axis_microvolt_per_K": {"best conducting": {"300 K": 161, "600 K": 77, "900 K": 34}, "second": {"300 K": -284, "600 K": -117, "900 K": -64}, "third": {"300 K": -275, "600 K": -172, "900 K": -125}}, "undoped_conductivity_over_relaxation_time_1e18_per_ohm_m_s": {"300 K": 0.046, "600 K": 0.77, "900 K": 2.6}, "undoped_conductivity_over_relaxation_time_by_axis_1e18_per_ohm_m_s": {"best conducting": {"300 K": 0.084, "600 K": 1.4, "900 K": 4.7}, "second": {"300 K": 0.029, "600 K": 0.51, "900 K": 1.8}, "third": {"300 K": 0.025, "600 K": 0.41, "900 K": 1.4}}, "undoped_carriers_of_each_sign_per_cm3": {"300 K": 1.8e+17, "600 K": 3.7e+18, "900 K": 1.5e+19}, "fermi_level_below_the_valence_band_top_eV": {"300 K": [-0.06, 0.01, 0.12, 0.37], "600 K": [-0.11, -0.06, 0.08, 0.36], "900 K": [-0.12, -0.1, 0.04, 0.34]}, "conductivity_mass_in_electron_masses": {"300 K": [0.25, 0.26, 0.32, 0.5], "600 K": [0.31, 0.32, 0.35, 0.51], "900 K": [0.37, 0.37, 0.4, 0.54]}, "seebeck_mass_in_electron_masses": {"300 K": [0.54, 0.57, 0.76, 1.1], "600 K": [0.71, 0.72, 0.81, 1.0], "900 K": [0.82, 0.83, 0.87, 1.0]}, "highest_power_factor_over_relaxation_time_1e10_W_per_m_K2_s": {"300 K": 8.5, "600 K": 25, "900 K": 45}, "doping_at_that_power_factor_per_cm3": {"300 K": 1e+20, "600 K": 2e+20, "900 K": 4e+20}, "seebeck_coefficient_at_that_power_factor_microvolt_per_K": {"300 K": 90, "600 K": 126, "900 K": 128}, "with_a_coefficient_of_at_least_100_microvolt_per_K": {"highest_power_factor_over_relaxation_time_1e10_W_per_m_K2_s": {"300 K": 8.4}, "doping_at_that_power_factor_per_cm3": {"300 K": 9e+19}, "seebeck_coefficient_at_that_power_factor_microvolt_per_K": {"300 K": 101}}, "gap_of_these_bands_eV": 0.18}, "structure": {"cell": {"a": 6.535, "b": 11.348, "c": 6.549, "beta": 109.2}, "sites": [["Cu", "4a", 0, 0.0843, 0], ["Ge", "4a", 0.0035, 0.2477, 0.4945], ["Ge", "4a", 0.4824, 0.0823, 0.493], ["P", "4a", 0.1103, 0.078, 0.3638], ["P", "4a", 0.1195, 0.2469, 0.8781], ["P", "4a", 0.1354, 0.4179, 0.3748]], "relaxed_in": "r²SCAN", "starting_structure": "a calculated one from the Alexandria database"}, "ground_state": {"method": "r²SCAN", "program": "dft", "energy_above_hull_meV_per_atom": 0, "magnetic_order": "none"}, "notes_on_the_results": {"notes": ["The undoped crystal's own electrons and holes change the coefficient by 10 μV/K or more up to 10¹⁸ per cm³ at 300 K, up to 10¹⁹ at 600 K and up to 10²⁰ at 900 K, and the second set's often at heavier doping and lower temperature too. Those values, of which some even have their sign reversed, hang on the gap, and on giving electrons and holes the same relaxation time. r²SCAN usually makes a gap too narrow. HSE06 gives these bands a gap of 0.64 eV.", "The bands have a gap of 0.18 eV, against a gap of 0.18 eV without spin–orbit coupling.", "Within 0.3 eV of their top, the valence bands have maxima at Γ (one valley) and at Γ (one valley, 0.24 eV lower).", "The highest power factor is sought among the dopings of 10¹⁷ to 10²¹ per cm³ that give the coefficient the carriers' own sign, and leave the Fermi level within 0.5 eV of the gap. At 300 K its coefficient is under 100 μV/K in size, so the carriers' own conduction of heat would leave a poor thermoelectric.", "The remaining notes are on the crystal's structure and ground state.", "In r²SCAN, a gap as narrow as this crystal's is often half the real one, or less."]}, "run_times": {"this_property": ["r²SCAN+SOC single point with band energies, 4 runs (12 atoms, 100 k-points): from 41 s (bands at 63 k-points) to 1.8 min (bands at 260 k-points) on 16 vCPUs (AMD EPYC), summing to 5.0 min.", "BoltzTraP2, band interpolation and Boltzmann transport (12 atoms, 16 bands, 657 irreducible k-points): 40 s on 4 vCPUs (AMD EPYC).", "BoltzTraP2, band interpolation and search for valleys (12 atoms, 16 bands, 657 irreducible k-points): 33 s on 4 vCPUs (AMD EPYC).", "Together these used 85 vCPU-minutes."]}}